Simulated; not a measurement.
{"formula": "BaP3", "space_group": "P2_1/c", "property": "dielectric response", "method": {"name": "r²SCAN perturbation theory for the field, and r²SCAN+rVV10 finite displacements for the vibrations, at 0 K", "program": "dft", "known_error": "In our tests against measurements, in r²SCAN, electronic permittivities of main-group and closed-shell compounds were typically 4% too high (65 crystals), and static ones under 20 were 4% off (85, mostly measured at room temperature)."}, "notes": ["The indices and the reflectance, at normal incidence, hold well below the gap and above the vibrations, and the polarisability is by Clausius and Mossotti's relation. A single permittivity is a mean over directions, and the single index and the reflectance follow from the mean electronic permittivity. The principal indices are listed lowest first, and the birefringence is their spread.", "Tensors have x along a and y in the plane of a and b, and a Born tensor is that of the atom at its site's listed position, with a row for each direction of the field. An element's sites are numbered in the structure's order.", "The listed frequencies are harmonic, at Γ and transverse, with each degenerate set given once. Stability away from Γ wasn't calculated.", "The remaining notes are on the crystal's structure and ground state.", "A real form can lie above another if it is made at high pressure or temperature. DFT can also misrank two forms, as r²SCAN puts rutile above anatase, and hcp Co above bcc.", "The gap in r²SCAN+rVV10 is typically 20 to 30% too narrow, by our tests."], "structure": {"cell": {"a": 6.502, "b": 7.759, "c": 8.19, "beta": 104.81}, "sites": [["Ba", "4e", 0.1894, 0.1133, 0.3027], ["P", "4e", 0.1964, 0.7281, 0.5423], ["P", "4e", 0.3098, 0.5396, 0.1865], ["P", "4e", 0.4609, 0.6311, 0.4443]], "relaxed_in": "r²SCAN+rVV10", "starting_structure": "a calculated one from the Materials Project"}, "values": {"static_permittivity": 15.1, "electronic_permittivity": 8.97, "ionic_permittivity": 6.09, "refractive_index": 3.0, "principal_refractive_indices": [2.796, 2.991, 3.188], "birefringence": 0.392, "reflectance_below_the_gap": 0.249, "electronic_polarisability_Å3_per_formula_unit": 17.3, "static_permittivity_tensor": [[13.2, 0, -0.2], [0, 15.4, 0], [-0.2, 0, 16.6]], "electronic_permittivity_tensor": [[7.89, 0, -0.4], [0, 8.94, 0], [-0.4, 0, 10.1]], "born_charges_e": [{"site": "Ba", "mean": 2.95, "tensor": [[3.38, -0.31, -0.04], [-0.14, 2.56, -0.39], [0.07, -0.26, 2.91]]}, {"site": "P1", "mean": -1.33, "tensor": [[-1.4, -0.03, -0.1], [0.41, -1.28, 0.27], [0.08, 0.13, -1.33]]}, {"site": "P2", "mean": -1.41, "tensor": [[-1.71, -0.08, 0.12], [-0.03, -1.25, -0.45], [0.13, -0.26, -1.28]]}, {"site": "P3", "mean": -0.2, "tensor": [[-0.28, -0.34, 0.02], [-0.36, -0.03, 0.14], [-0.28, -0.13, -0.3]]}], "infrared_active_frequencies_cm-1": [71, 74, 78, 91, 106, 123, 124, 128, 150, 161, 174, 202, 206, 225, 234, 407, 417, 429, 435, 438, 441], "permittivity_that_each_adds": [0.0, 0.22, 0.12, 1.56, 1.69, 0.44, 0.0, 1.1, 0.22, 0.11, 0.17, 0.34, 0.02, 0.03, 0.01, 0.01, 0.02, 0.01, 0.0, 0.02, 0.0], "other_optical_frequencies_cm-1": [57, 62, 64, 68, 76, 83, 120, 128, 160, 163, 171, 180, 191, 203, 217, 227, 414, 419, 423, 425, 442, 446, 459, 462], "highest_polar_longitudinal_frequency_cm-1": 441}, "ground_state": {"method": "r²SCAN+rVV10", "program": "dft", "energy_above_hull_meV_per_atom": 12, "magnetic_order": "none"}, "notes_on_the_results": {"notes": ["Of the 6.09 that the ions add to the mean permittivity, 1.69 comes from the vibration at 106 cm⁻¹ (kinetic energy 65% P and 35% Ba), 1.56 from that at 91 cm⁻¹ (64% P and 36% Ba) and 1.10 from that at 128 cm⁻¹ (72% P and 28% Ba). The lowest vibration that adds 0.1 or more is at 74 cm⁻¹ (96% Ba), and adds 0.22. The polar vibrations' mean frequency, weighted by what each adds and taken over inverse squares, is 108 cm⁻¹.", "The lowest optical vibration's kinetic energy is 74% Ba and 26% P, and the highest one's 100% P.", "The structure's symmetry forbids piezoelectricity.", "The remaining notes are on the crystal's structure and ground state.", "The crystal lies 12 meV per atom above another structure of this formula, one from the Materials Project in space group C2/m."]}, "run_times": {"this_property": ["r²SCAN+rVV10 finite-difference Γ-point phonons with their ground state (16 atoms, 36 k-points): 92 s on 16 vCPUs (AMD EPYC).", "r²SCAN DFPT permittivity and Born charges with their ground state (16 atoms, 36 k-points, further k-points of its own for the field's response): 29 s on 16 vCPUs (AMD EPYC).", "Together these used 32 vCPU-minutes."]}}